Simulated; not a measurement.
{"formula": "Ru2NbGe", "space_group": "I4/mmm", "property": "Mössbauer parameters", "of": {"nucleus": "99Ru"}, "method": {"name": "r²SCAN", "program": "dft", "known_error": "In our tests its isomer shifts missed 11 measured ones by 0.06 mm/s on average, of a range of 1.9."}, "notes": ["The parameters are for atoms at rest. Velocities are for the γ ray of 89.4 keV. The coupling is eQVzz, for the excited level's tabulated quadrupole moment Q of +231 mb (Stone, IAEA, INDC(NDS)-0833, 2021).", "The isomer shift is against Ru metal, from the density at the nucleus by a straight line that is fitted to the measured shifts of 11 sites. Four of those are complex ions, which we calculated in salts of our own choice. We haven't compared this nucleus's calculated couplings with measured ones."], "structure": {"cell": {"a": 4.153, "c": 6.812}, "sites": [["Ru", "4d", 0, 0.5, 0.25], ["Nb", "2a", 0, 0, 0], ["Ge", "2b", 0, 0, 0.5]], "relaxed_in": "r²SCAN", "starting_structure": "a calculated one from the Open Quantum Materials Database"}, "values": {"sites": {"Ru": {"isomer_shift_mm_per_s": -0.42, "quadrupole_coupling_mm_per_s": 0.27, "Vzz_1e21_V_per_m2": 3.45, "asymmetry": 0, "Vzz_axis": "along c"}}}, "ground_state": {"method": "r²SCAN", "program": "dft", "energy_above_hull_meV_per_atom": 40, "magnetic_order": "none"}, "notes_on_the_results": {"notes": ["By Löwdin's projections, Ru's d orbitals hold 7.46 electrons, and dxy + dx²−y² − (dxz + dyz)/2 − dz² is −0.08, with z along the axis of Vzz. These counts move charge from anions to cations, so they compare only between sites with like neighbours, and to about 0.03 electron. A positive imbalance makes Vzz more positive, but uneven p orbitals, which aren't counted, often outweigh it."]}, "run_times": {"this_property": ["r²SCAN single point with electric field gradients (4 atoms, 18,000 k-points): 14 s on 16 vCPUs (AMD EPYC).", "r²SCAN single point with electric field gradients (4 atoms, 6,400 k-points): 17 s on 4 vCPUs (AMD EPYC).", "r²SCAN single point (4 atoms, 3,888 k-points): 17 s on 4 vCPUs (AMD EPYC).", "Together these used 6.0 vCPU-minutes."]}}